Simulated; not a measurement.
{"material": "amorphous Si₇₃Ba₂₇ oxynitride with 11% N", "family": "silicate glasses and oxynitrides", "design": {"base": "Si", "second": "Ba", "second_percent": 27, "third": null, "third_percent": 0, "fourth": null, "fourth_percent": 0, "nitrogen": 11}, "nominal_atomic_percent": {"Ba": 10.23, "N": 6.83, "O": 55.29, "Si": 27.65}, "method": "One cell of this glass, which learned potentials quenched from the melt and DFT then relaxed. One cell's values scatter about the glass's. Springs kept the hot anions from pairing. So fast a quench leaves more disorder than a real glass has, and the composition may really crystallise or unmix. VASP then calculated the cells in r²SCAN+rVV10 at one k-point, without spin. A cell counts as relaxed if no force is over 0.15 eV/Å. A learned potential proposes how the ions follow a strain or a field, and directions in which it slides are pinned. That can leave one cell's modulus a fifth too high. The moduli are Voigt's averages, an upper bound. Neighbours are counted within 1.32 times the cation's usual distance to its three nearest anions, and their means are over the cations. The mean bond length averages each kind of bond's median. The formation energy is from the elements' crystals and molecules, whose runs had their own cutoff and k-meshes, with no correction. The electrons' responses are plain r²SCAN's. The spectrum is of independent electrons on a finer mesh, with the empty bands raised by HSE06's shift. Tauc's line is fitted where α is 30,000 to 200,000 per cm, and no gap is given where it ends well below the cells' lowest transitions. The index is at 633 nm, from ε∞ in a finite field, with that spectrum's dispersion.", "check_against_measurements": {"summary": "Against measurements on dense films and bulk glasses of oxides and oxynitrides, this method's mean error, and its root-mean-square error in a change, were: density 1% low and 5% (45 cases); Young's modulus 18% low and 21% (29 cases); index 1% high and 3% (34 cases); dielectric constant κ 3% low and 37% (76 cases); Tauc gap 13% low and 23% (31 cases, and 1 with no value). Over amorphous materials of all sorts, they were 1% high and 2% for 50 bond lengths, and 1% high and 13% for 53 coordination numbers. No formation energy or thermal conductivity was compared.", "properties": {"density": {"bar": "met", "least_change_taken_as_resolved": "12%"}, "Young's modulus": {"bar": "missed, with an error in a change of 21% (23% among films), against a bar of 11% and 64% for predicting no change", "least_change_taken_as_resolved": "26%"}, "refractive index": {"bar": "missed, with an error in a change of 4.1% among films, against a bar of 3.5% and 19% for predicting no change", "least_change_taken_as_resolved": "7%"}, "dielectric constant κ": {"bar": "missed, with an error in a change of 37% (45% among films), against a bar of 15% and 90% for predicting no change", "least_change_taken_as_resolved": "57%"}, "Tauc gap": {"bar": "missed, with an error in a change of 23%, against a bar of 9% and 39% for predicting no change", "least_change_taken_as_resolved": "26%"}, "mean bond length": {"bar": "missed, with an error in a change of 2.7% among films, against a bar of 2% and 22% for predicting no change", "least_change_taken_as_resolved": "4%"}, "mean coordination number": {"bar": "missed, with an error in a change of 13% (15% among films), against a bar of 10% and 69% for predicting no change", "least_change_taken_as_resolved": "17%"}}}, "atoms_in_the_cell": {"Ba": 10, "N": 8, "O": 54, "Si": 28}, "density_g_per_cm3": 3.405, "youngs_modulus_gpa": 56.711, "mean_coordination": 4.763, "mean_bond_length_angstrom": 2.101, "formation_energy_ev_per_atom": -2.816, "static_dielectric_constant": 8.026, "refractive_index": 1.644, "tauc_gap_ev": 5.149, "bulk_modulus_gpa": 41.426, "shear_modulus_gpa": 22.295, "electronic_dielectric_constant": 2.653, "hse06_gap_between_levels_at_gamma_ev": 3.938, "failures": [], "structure_from_the_learned_potential": {"cubic_cell_side_angstrom": 11.549, "positions_angstrom": {"Ba": [[3.981, 1.918, 1.343], [8.481, 7.153, 9.862], [3.929, 6.566, 9.845], [1.203, 8.278, 7.933], [5.972, 9.858, 3.25], [10.936, 11.444, 11.285], [7.519, 3.869, 0.448], [10.762, 2.694, 5.967], [9.593, 7.023, 5.645], [1.015, 7.605, 1.426]], "N": [[6.791, 1.756, 2.142], [3.129, 8.673, 2.726], [10.592, 3.744, 2.029], [1.665, 4.415, 1.22], [4.018, 3.165, 8.168], [1.824, 10.263, 0.814], [6.432, 4.38, 2.974], [9.214, 9.968, 4.805]], "O": [[11.0, 4.225, 8.307], [8.325, 0.039, 9.246], [6.341, 3.317, 6.94], [7.91, 6.557, 7.522], [8.28, 1.795, 7.162], [7.442, 2.362, 4.767], [3.501, 7.682, 5.223], [6.762, 5.69, 5.331], [5.917, 0.767, 6.251], [2.809, 6.087, 3.076], [4.981, 2.275, 4.048], [4.195, 4.27, 5.678], [3.832, 11.549, 7.84], [6.364, 10.674, 10.754], [9.451, 8.659, 2.306], [6.072, 8.846, 1.09], [5.923, 7.88, 6.369], [9.791, 4.478, 4.586], [9.412, 1.511, 2.968], [5.375, 5.604, 7.621], [0.271, 1.852, 1.175], [0.117, 11.027, 5.355], [5.247, 6.921, 3.484], [3.694, 8.258, 7.796], [3.598, 1.331, 10.113], [2.945, 2.056, 5.829], [7.785, 6.841, 3.284], [2.007, 10.765, 9.679], [8.298, 10.909, 2.325], [1.816, 1.487, 8.21], [10.119, 1.927, 9.057], [1.539, 3.822, 7.007], [10.351, 6.393, 2.82], [5.122, 3.447, 10.733], [0.231, 1.544, 3.727], [6.051, 1.406, 9.285], [4.678, 9.998, 5.954], [1.935, 11.066, 3.412], [4.135, 11.166, 2.101], [0.188, 6.151, 6.762], [2.824, 3.445, 3.498], [8.721, 6.506, 0.747], [1.704, 5.74, 8.896], [10.938, 10.738, 2.771], [10.576, 9.079, 6.964], [10.042, 0.038, 7.182], [0.685, 4.888, 3.793], [6.217, 10.577, 8.122], [8.951, 4.283, 9.955], [8.917, 1.207, 0.459], [1.755, 8.275, 10.531], [11.377, 3.528, 10.807], [4.079, 9.419, 10.826], [6.176, 8.009, 10.132]], "Si": [[2.589, 2.642, 7.331], [6.956, 2.014, 6.247], [10.661, 4.862, 3.33], [4.769, 2.417, 9.594], [10.815, 2.104, 2.497], [0.46, 11.431, 3.827], [8.238, 0.972, 1.894], [3.672, 7.39, 3.6], [5.706, 9.175, 11.153], [4.976, 4.122, 7.101], [6.495, 2.777, 3.45], [2.476, 9.664, 10.949], [0.775, 5.097, 7.796], [2.807, 0.434, 8.993], [3.738, 3.004, 4.752], [0.305, 3.554, 0.807], [5.157, 11.107, 7.024], [10.283, 10.344, 6.042], [6.492, 5.86, 3.712], [6.692, 11.45, 9.412], [9.446, 10.077, 3.173], [2.004, 4.704, 2.841], [2.814, 10.254, 2.222], [8.957, 7.093, 2.184], [4.385, 8.404, 6.389], [10.278, 3.541, 9.588], [9.162, 0.922, 8.193], [6.545, 6.445, 6.75]]}}, "structure_relaxed_by_dft": {"cubic_cell_side_angstrom": 11.521, "positions_angstrom": {"Ba": [[3.979, 1.941, 1.341], [8.478, 7.112, 9.811], [3.911, 6.548, 9.842], [1.216, 8.264, 7.863], [5.968, 9.883, 3.25], [10.941, 11.433, 11.262], [7.525, 3.858, 0.45], [10.698, 2.688, 5.957], [9.554, 7.012, 5.61], [1.001, 7.592, 1.455]], "N": [[6.774, 1.73, 2.15], [3.125, 8.646, 2.706], [10.567, 3.727, 2.021], [1.67, 4.417, 1.217], [4.002, 3.15, 8.15], [1.807, 10.241, 0.824], [6.403, 4.369, 2.952], [9.177, 9.958, 4.774]], "O": [[10.987, 4.209, 8.274], [8.315, 0.021, 9.25], [6.34, 3.348, 6.944], [7.898, 6.508, 7.504], [8.239, 1.779, 7.17], [7.425, 2.375, 4.766], [3.496, 7.666, 5.225], [6.749, 5.677, 5.31], [5.868, 0.805, 6.252], [2.807, 6.069, 3.09], [4.967, 2.258, 4.035], [4.181, 4.254, 5.661], [3.816, 11.509, 7.835], [6.338, 10.633, 10.739], [9.461, 8.637, 2.274], [6.064, 8.805, 1.108], [5.928, 7.87, 6.349], [9.736, 4.463, 4.566], [9.398, 1.486, 2.977], [5.341, 5.611, 7.602], [0.302, 1.844, 1.182], [0.12, 10.964, 5.353], [5.239, 6.909, 3.468], [3.71, 8.263, 7.797], [3.581, 1.329, 10.102], [2.937, 2.024, 5.817], [7.77, 6.832, 3.264], [1.99, 10.737, 9.671], [8.301, 10.873, 2.264], [1.796, 1.482, 8.196], [10.094, 1.927, 9.039], [1.539, 3.819, 6.957], [10.324, 6.375, 2.804], [5.112, 3.453, 10.716], [0.239, 1.539, 3.739], [6.035, 1.4, 9.274], [4.673, 9.984, 5.927], [1.958, 11.041, 3.427], [4.137, 11.143, 2.073], [0.179, 6.144, 6.705], [2.804, 3.425, 3.496], [8.7, 6.479, 0.728], [1.699, 5.744, 8.845], [10.937, 10.712, 2.76], [10.51, 9.048, 6.973], [10.014, 0.043, 7.155], [0.672, 4.874, 3.789], [6.217, 10.554, 8.093], [8.933, 4.302, 9.916], [8.922, 1.256, 0.457], [1.703, 8.251, 10.509], [11.354, 3.512, 10.78], [4.056, 9.365, 10.819], [6.157, 7.968, 10.11]], "Si": [[2.57, 2.63, 7.31], [6.932, 2.032, 6.247], [10.624, 4.843, 3.318], [4.752, 2.415, 9.577], [10.796, 2.09, 2.496], [0.478, 11.401, 3.836], [8.229, 0.973, 1.881], [3.668, 7.378, 3.598], [5.69, 9.131, 11.139], [4.951, 4.12, 7.093], [6.48, 2.768, 3.442], [2.451, 9.632, 10.928], [0.772, 5.092, 7.742], [2.788, 0.433, 8.981], [3.722, 2.98, 4.744], [0.318, 3.544, 0.805], [5.14, 11.09, 7.01], [10.239, 10.312, 6.033], [6.479, 5.848, 3.693], [6.678, 11.415, 9.401], [9.438, 10.057, 3.143], [1.996, 4.691, 2.843], [2.814, 10.234, 2.218], [8.939, 7.079, 2.162], [4.39, 8.395, 6.382], [10.259, 3.538, 9.558], [9.139, 0.91, 8.187], [6.528, 6.422, 6.733]]}}, "run_times": ["melt and quench on the learned potential PET-MAD-S 1.6 (with VASP's single points, to correct its pressure), 6 runs (95 to 100 atoms): 5,573 to 8,802 s each on 4 vCPUs (AMD EPYC).", "r²SCAN+rVV10 relaxation in VASP, 6 runs (95 to 100 atoms): 239 to 996 s each on 16 vCPUs (AMD EPYC, Intel Xeon).", "r²SCAN response to a field in VASP, 4 runs (95 to 100 atoms): 815 to 1,051 s each on 16 vCPUs (AMD EPYC, Intel Xeon).", "r²SCAN+rVV10 force constants in VASP, 4 runs (95 to 100 atoms): 675 to 1,206 s each on 16 vCPUs (AMD EPYC, Intel Xeon).", "r²SCAN+rVV10 elastic constants in VASP, 6 runs (95 to 100 atoms): 532 to 998 s each on 16 vCPUs (AMD EPYC, Intel Xeon).", "HSE06 levels in VASP, 4 runs (95 to 100 atoms): 106 to 241 s each on 16 vCPUs (AMD EPYC).", "r²SCAN optical spectrum in VASP, 4 runs (95 to 100 atoms): 305 to 662 s each on 16 vCPUs (AMD EPYC, Intel Xeon)."]}